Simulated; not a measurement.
{"formula": "Tl2ErYS4", "space_group": "P2/m", "property": "band gap", "method": {"name": "HSE06, without phonons or spin–orbit coupling, but for the values that name the coupling", "program": "our DFT code", "known_error": "In our tests on six semiconductors with 4f electrons in the core, HSE06's gap was narrower than the measured one, mostly an edge of absorption, by 0.35 eV on average and by up to 0.6."}, "notes": ["Real 4f levels can lie within the gap, and absorb light below it.", "Coordinates of k are in the reciprocal axes of the conventional cell.", "The remaining notes are on the crystal's structure and ground state.", "Er is calculated as trivalent, with its 4f electrons held in the core, so their moment and levels are left out. Its PAW file is pslibrary's, regenerated with an added f projector that was set by agreement with VASP.", "The ground state's values with spin–orbit coupling are our DFT code's without it, plus the changes that VASP finds in r²SCAN, since our DFT code can't add it with our PAW files that hold 4f electrons in the core."], "caution": "The crystal's structure or ground state is in some doubt; see the notes after the results.", "structure": {"cell": {"a": 6.876, "b": 3.969, "c": 7.804, "beta": 107.08}, "sites": [["Tl", "1a", 0, 0, 0], ["Tl", "1e", 0.5, 0.5, 0], ["Er", "1f", 0, 0.5, 0.5], ["Y", "1g", 0.5, 0, 0.5], ["S", "2m", 0.2303, 0, 0.6985], ["S", "2n", 0.2642, 0.5, 0.3004]], "relaxed_in": "r²SCAN+rVV10", "starting_structure": "a calculated one from the Alexandria database"}, "values": {"band_gap_eV": 1.95, "gap_type": "indirect", "valence_top_at": "zone-boundary point k = (0, 0, 0.5)", "conduction_bottom_at": "zone-boundary point k = (0.5, 0.5, −0.5)", "least_direct_gap_eV": 2.4, "least_direct_gap_at": "zone-boundary point k = (0, 0, 0.5)", "band_gap_with_spin_orbit_eV": 1.83, "least_direct_gap_with_spin_orbit_eV": 2.36}, "ground_state": {"method": "r²SCAN+rVV10", "program": "our DFT code", "energy_above_hull_meV_per_atom": 0, "band_gap_eV": 1.62, "band_gap_with_spin_orbit_eV": 1.5, "magnetic_order_without_4f_moments": "none"}, "notes_on_the_results": {"notes": ["The gap with spin–orbit coupling is HSE06's, less the 0.12 eV that the coupling takes from the gap in VASP's r²SCAN on this structure. That is only an estimate, and may be too wide, since VASP's band edges weren't searched for. The least direct gap with it is estimated in the same way. The coupling can't be added in our DFT code, since our PAW files with 4f electrons in the core are only scalar-relativistic.", "The remaining notes are on the crystal's structure and ground state.", "The ground state's band edges weren't searched for again with spin–orbit coupling, so its gap with that may be too wide."]}, "run_times": {"this_property": ["Our DFT code, HSE06 single point with band energies (8 atoms, 50 k-points, bands at 3 k-points): 45 s on 16 vCPUs (Intel Xeon)."]}}